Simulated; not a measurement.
{"formula": "Ba4P2O", "space_group": "I4mm", "property": "dielectric response", "method": {"name": "r²SCAN perturbation theory for the field, and r²SCAN+rVV10 finite displacements for the vibrations, at 0 K", "program": "dft", "known_error": "In our tests against measurements, in r²SCAN, electronic permittivities of main-group and closed-shell compounds were typically 4% too high (65 crystals)."}, "notes": ["In our tests on crystals that have gaps under 1.5 eV and no Pb or Bi, the electronic permittivity was up to 40% off.", "The indices and the reflectance, at normal incidence, hold well below the gap and above the vibrations, and the polarisability is by Clausius and Mossotti's relation. A single permittivity is a mean over directions, and the single index and the reflectance follow from the mean electronic permittivity. The principal indices are listed lowest first, and the birefringence is their spread.", "Tensors have x along a and y in the plane of a and b, and a Born tensor is that of the atom at its site's listed position, with a row for each direction of the field. An element's sites are numbered in the structure's order.", "The listed frequencies are harmonic, at Γ and transverse, with each degenerate set given once. Stability away from Γ wasn't calculated."], "caution": "Some of these results are doubtful; see the notes after them.", "values": {"static_permittivity": null, "electronic_permittivity": 7.32, "ionic_permittivity": null, "refractive_index": 2.71, "principal_refractive_indices": [2.676, 2.721, 2.721], "birefringence": 0.045, "reflectance_below_the_gap": 0.212, "electronic_polarisability_Å3_per_formula_unit": 35.5, "static_permittivity_tensor": null, "electronic_permittivity_tensor": [[7.4, 0, 0], [0, 7.4, 0], [0, 0, 7.16]], "born_charges_e": [{"site": "Ba1", "mean": 2.64, "tensor": [[2.54, 0, 0], [0, 2.54, 0], [0, 0, 2.82]]}, {"site": "Ba2", "mean": 2.5, "tensor": [[2.41, 0, 0], [0, 2.41, 0], [0, 0, 2.67]]}, {"site": "Ba3", "mean": 2.69, "tensor": [[2.85, 0, 0], [0, 2.85, 0], [0, 0, 2.37]]}, {"site": "P1", "mean": -3.67, "tensor": [[-3.57, 0, 0], [0, -3.57, 0], [0, 0, -3.89]]}, {"site": "P2", "mean": -3.67, "tensor": [[-3.73, 0, 0], [0, -3.73, 0], [0, 0, -3.56]]}, {"site": "O", "mean": -3.17, "tensor": [[-3.36, 0, 0], [0, -3.36, 0], [0, 0, -2.79]]}], "infrared_active_frequencies_cm-1": [21, 60, 89, 93, 104, 121, 123, 166, 228, 241, 274], "permittivity_that_each_adds": null, "other_optical_frequencies_cm-1": [45], "highest_polar_longitudinal_frequency_cm-1": 324}, "structure": {"cell": {"a": 5.062, "c": 17.093}, "sites": [["Ba", "2a", 0, 0, 0], ["Ba", "2a", 0, 0, 0.3576], ["Ba", "4b", 0, 0.5, 0.1752], ["P", "2a", 0, 0, 0.539], ["P", "2a", 0, 0, 0.8088], ["O", "2a", 0, 0, 0.1551]], "relaxed_in": "r²SCAN+rVV10", "starting_structure": "a guess, made by putting other elements into another crystal's structure, and relaxing or resizing it with learned potentials"}, "ground_state": {"method": "r²SCAN+rVV10", "program": "dft", "energy_above_hull_meV_per_atom": 9, "magnetic_order": "none"}, "notes_on_the_results": {"notes": ["The least direct gap is only 0.92 eV in r²SCAN+rVV10, whose gaps are usually too narrow, so the electronic permittivity and the figures that grow with it may be too large. In our tests r²SCAN's ε∞ was 7% above measurement in GaAs, but 29% in Cu₂O, whose band edge has d states.", "The static permittivity is too unsure to count as a result. It rests on a polar vibration so soft, at 21 cm⁻¹, that a small error in the forces would change it by more than a fifth. As calculated, the static permittivity would be 105 in the plane of a and b and 20.5 along c, with a mean of 76.9. The polar vibrations' mean frequency, weighted by what each adds and taken over inverse squares, is only roughly 25 cm⁻¹.", "The lowest optical vibration's kinetic energy is 88% Ba and 11% P, and the highest one's 87% O and 13% Ba.", "The remaining notes are on the crystal's structure and ground state.", "The crystal lies 9 meV per atom above another structure of this formula, one from the Materials Project in space group Cmce.", "At its size, the gap in r²SCAN+rVV10 is typically 20 to 40% too narrow, by our tests, and can be under half the real one."]}, "run_times": {"this_property": ["r²SCAN+rVV10 finite-difference Γ-point phonons with their ground state, 2 runs (7 atoms): 51 s (100 k-points) and 2.2 min (392 k-points) on 16 vCPUs (Intel Xeon).", "r²SCAN DFPT permittivity and Born charges with their ground state (7 atoms, 100 k-points, 11×11×11 k-mesh for the density and further k-points of its own for the field's response): 83 s on 16 vCPUs (Intel Xeon).", "Together these used 71 vCPU-minutes."]}}